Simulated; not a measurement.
{"formula": "C14H14BrNO5", "space_group": "P2_1", "property": "point defect", "of": {"defect": "S on O's site", "site": ["O", "2a", 0.4143, 0.2624, 0.0141]}, "method": {"name": "r²SCAN+rVV10 supercell at one k-point, searched from several starting structures in PBEsol, corrected for its size, and set against HSE06's band edges", "program": "VASP 6.6.1, with our DFT code for the band edges and the permittivity, and pydefect 0.10.1 for the correction"}, "notes": ["An electron that might trap itself beside it wasn't sought. Only the nearest neighbours are listed, so longer bonds may be left out."], "caution": "Some of these results are doubtful; see the notes after them.", "structure": {"cell": {"a": 9.898, "b": 6.979, "c": 11.004, "beta": 116.38}, "sites": [["C", "2a", 0.0278, 0.0076, 0.2161], ["C", "2a", 0.0193, 0.5814, 0.5938], ["C", "2a", 0.0477, 0.5, 0.0549], ["C", "2a", 0.1031, 0.9866, 0.0381], ["C", "2a", 0.1238, 0.5135, 0.8762], ["C", "2a", 0.1411, 0.9925, 0.1754], ["C", "2a", 0.1611, 0.513, 0.0141], ["C", "2a", 0.1722, 0.6537, 0.6938], ["C", "2a", 0.2383, 0.5276, 0.8217], ["C", "2a", 0.2776, 0.3315, 0.7823], ["C", "2a", 0.2804, 0.6722, 0.6302], ["C", "2a", 0.326, 0.4769, 0.5997], ["C", "2a", 0.3957, 0.3448, 0.7239], ["C", "2a", 0.4278, 0.1506, 0.6805], ["H", "2a", 0.1506, 0.7959, 0.7241], ["H", "2a", 0.1904, 0.9706, 0.0053], ["H", "2a", 0.1776, 0.2586, 0.7071], ["H", "2a", 0.2286, 0.7579, 0.5379], ["H", "2a", 0.2581, 0.9839, 0.2498], ["H", "2a", 0.2276, 0.4038, 0.5221], ["H", "2a", 0.278, 0.5251, 0.0879], ["H", "2a", 0.3403, 0.596, 0.8974], ["H", "2a", 0.3243, 0.0851, 0.6056], ["H", "2a", 0.3797, 0.7506, 0.7015], ["H", "2a", 0.4086, 0.4915, 0.5594], ["H", "2a", 0.4733, 0.0349, 0.1388], ["H", "2a", 0.48, 0.054, 0.7668], ["H", "2a", 0.5063, 0.1707, 0.6364], ["O", "2a", 0.0289, 0.0838, 0.5281], ["O", "2a", 0.0733, 0.0118, 0.3549], ["O", "2a", 0.3116, 0.0267, 0.8759], ["O", "2a", 0.4143, 0.2624, 0.0141], ["O", "2a", 0.4641, 0.913, 0.177], ["N", "2a", 0.3374, 0.1973, 0.8999], ["Br", "2a", 0.0993, 0.5059, 0.2432]], "relaxed_in": "r²SCAN+rVV10", "starting_structure": "a measured one from the Crystallography Open Database"}, "values": {"stable_charges": null, "transition_levels": null, "formation_energy_with_fermi_level_at_valence_band_top_eV": null, "formation_energy_with_fermi_level_in_mid_gap_eV": null}, "ground_state": {"method": "r²SCAN+rVV10", "program": "our DFT code", "energy_above_hull_meV_per_atom": 320, "magnetic_order": "none"}, "notes_on_the_results": {"notes": ["Charges from +2 to −2 were calculated, in a supercell of 140 atoms whose images lie 11.1 Å apart. There, at one mean-value k-point, away from Γ, VASP relaxed 17 defect structures with PBEsol, and then, with r²SCAN+rVV10, the best at each charge that the defect held. A relaxation stops, often at its first step in the second functional, once it is predicted to gain under 4 meV more in the first or 8 meV in the second, and that gain is counted. One that runs out of steps may have up to 50 meV left. The size correction (after Kumagai and Oba) uses a static permittivity of 2.8 to 3.6 by axis. Of three sites it is on the one that is lowest at a charge of 0, by 0.58 and 0.97 eV in PBEsol. Its other charges were started only there, and on another site its levels may differ. Of the five sites that O has, only three were calculated.", "The band edges are HSE06's, by our DFT code, 2.9 eV apart. Aligned by the mean electrostatic potential, HSE06's valence-band top lies 0.37 eV below r²SCAN+rVV10's, and its conduction-band bottom 0.57 eV above r²SCAN+rVV10's, whose gap is 1.98 eV with the supercell's settings. Unless it is said below, a deep level stays put while those edges move, so its depth changes by that edge's shift.", "The defect's levels aren't settled, since at a charge of −2 a run didn't finish or didn't settle.", "The study goes on without counting those runs of the defect, so none of the numbers below is settled. As the Fermi level rises through the gap, the defect's charge goes from 0 to −1. (0/−1) lies 2.49 eV above the valence-band top and 0.44 eV below the conduction-band bottom.", "At a charge of 0, it has 1 N at 1.63 Å, where O had 1 N at 1.23 Å, and lies 0.4 Å off the site. At a charge of −1, with one unpaired electron and 55% of the atoms' spin on one N and one O, it has 1 N at 1.66 Å, where O had 1 N at 1.23 Å, and lies 0.4 Å off the site.", "Formation energy, not settled: −0.47 eV with the Fermi level in mid-gap (−0.47 eV at the valence-band top and −0.91 eV at the conduction-band bottom), with chemical potentials, counted from the elements at 0 K, of 0.00 eV for S and −2.46 eV for O, in equilibrium with Br₂ gas at 1000 K and 1 bar, N₂ gas at 1000 K and 1 bar, elemental S, solid H₂O from the Materials Project and solid NH₄Br from the Materials Project. By these energies the crystal can't form from Br₂, H₂, N₂ and O₂ at 1000 K and 1 bar (−1.08 eV for Br, −0.71 eV for H, −1.03 eV for N and −1.10 eV for O), so, of the growths that its competing phases allow, the one that needs the least of those gases is taken, whether or not it is the best. Where the energy is below zero, the defect would form until it had moved the Fermi level. These energies put the crystal 320 meV per atom above its competing phases of other formulas, so it is taken as level with them, which narrows the chemical potentials' range or fixes them.", "At a charge of −1 the defect can capture a hole from the valence-band top, which frees 2.49 eV. Its luminescence isn't settled, since its levels aren't, so these numbers are only for information. The atoms then move, by 1.5 amu^½ Å in mass-weighted distance, and give 0.24 eV to phonons, so the emission peaks at 2.25 eV. Of that relaxation, 0.07 eV is the correction for the cell's size, mostly for the ions' polarisation beyond it. The motion and its forces are only those within the cell. By the forces that set off that motion, the phonons' mean energy is 125 meV, and so the Huang–Rhys factor is 1.9. That makes the band 0.41 eV wide at half its height in the cold, and 0.41 eV at 300 K. The two states' parabolas cross 5.3 eV up, which is the classical barrier to capture without light. Any error in HSE06's gap passes into these energies.", "At a charge of −2 at least one starting structure didn't settle, or rearranged the whole cell, and is left out.", "The remaining notes are on the crystal's structure and ground state.", "In our tests on crystals of molecules, so narrow a gap in r²SCAN+rVV10 was typically 25 to 40% narrower than HSE06's, which may itself be too narrow."], "on_the_method": {"known_error": "This sort of defect wasn't checked systematically, but donors' levels deeper than 0.1 eV were 0.4 eV from measured ones on average, and anion vacancies' 0.6 eV; formation energies were 0.5 eV off for Schottky and Frenkel pairs, nearly all in halides, and a like calculation of neutral oxygen vacancies was 0.8 eV off."}}, "run_times": {"this_property": ["Our DFT code, r²SCAN single point, 2 runs (70 atoms): 9 s (18 k-points) and 46 s (60 k-points) on 16 vCPUs.", "Our DFT code, r²SCAN single point with band energies, 3 runs (70 atoms): from 22 s (45 k-points, bands at 4 k-points) to 40 s (18 k-points, bands at 23 k-points) on 16 vCPUs, summing to 92 s.", "Our DFT code, HSE06 single point with band energies (70 atoms, 18 k-points, bands at 2 k-points): 4.7 min on 32 vCPUs (Intel Xeon).", "Our DFT code, r²SCAN DFPT Γ-point phonons, permittivity and Born charges with their ground state (70 atoms, 24 k-points, further k-points of its own for the field's response): 4.3 min on 16 vCPUs (AMD EPYC).", "pydefect, finite-size charge corrections, 14 runs: 2 to 4 s each on 4 vCPUs, summing to 32 s.", "Its runs, timed or not, include those on the perfect crystal, and any on an element, but not those behind its hull of competing phases."]}}